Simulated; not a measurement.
{"material": "amorphous La₀.₈Zr₀.₂O₁.₆ on 4H-SiC", "family": "amorphous insulators on GaN and silicon carbide", "design": {"channel": "4H-SiC", "host": "La", "guest": "Zr", "share": 0.2, "nitrogen": 0}, "what": "one periodic stack of partly crystallised La₀.₈Zr₀.₂O₁.₆ and 4H-SiC(0001), with two interfaces", "formula": "La28Zr7C120H24O68Si120", "method": "Quenched from the melt with the learned potential PET-MAD, and partly relaxed in r²SCAN with the channel's inner planes held. The barriers use this stack's line-up, HSE06 edges for the channel, and dielectric-dependent PBE0 edges for the vibrating glass. The channel is two mirrored halves, whose backs are capped with hydrogen and face each other across a gap.", "check_against_measurements": {"summary": "Barriers for holes were compared with 18 photoemission values from three groups, mostly of simple oxides on GaN. A change of insulator within one group's values was 0.63 eV off, against 1.03 eV for predicting no change, but among the metal oxides alone it was hardly better than predicting no change. Barriers for electrons failed the same check (1.6 eV off, no better than no change), and oxynitrides, the interface's own dipole and the other properties are unchecked.", "properties": {"barrier for holes": {"bar": "missed, with an error in a change of 0.63 eV, where 0.5 was allowed and predicting no change gives 1.03", "least_change_taken_as_resolved": "0.65 eV"}}, "failed": {"barrier for electrons": "an error in a change of 1.63 eV, against a bar of 0.50 and 1.60 for predicting no change"}}, "known_limit": "Against 12 measured cases on GaN and SiC, ten of this method's conduction edges were within about 0.8 eV, as often high as low. MgO's was about 3 eV too low, and that of an oxide of Al and Ti 1.5 eV too high. So a change in the barrier for electrons between insulators was no better than predicting none.", "caveats": ["By our own rule, a cell is partly crystallised if its cations' strongest Bragg peak is over half a perfect crystal's. Glassy ones have 0.15 to 0.4 of it, and some lie between.", "The hybrid's gaps of these glasses can miss those of real films by about 2 eV either way. Silica's is 9.9 eV against a measured 8.9 (Afanas'ev and Stesmans, 2000), and MgO's barriers on GaN are 2.3 eV for holes and 0.1 for electrons, against a measured 1.2 and 2.8 (Supardan and colleagues, 2019)."], "caution": "Some of these results are doubtful; see the notes after them.", "quench_ps": 13.8, "partly_crystallised": true, "strongest_bragg_peak_of_the_cations": 0.642, "barriers_ev": {"electrons": -0.323, "holes": 2.661}, "r2scan_gap_at_one_k_point_ev": 1.706, "largest_force_left_ev_angstrom": 0.097, "structure_from_learned_potential": {"lattice_angstrom": [[9.228, 5.328, 0.0], [-9.228, 5.328, 0.0], [0.0, 0.0, 46.478]], "sites_fractional": [["Si", 0.0068, 0.5087, 0.5897], ["Si", 0.1709, 0.8428, 0.5876], ["Si", 0.995, 0.9964, 0.5888], ["Si", 0.1663, 0.3355, 0.5924], ["Si", 0.3364, 0.6766, 0.5916], ["Si", 0.3278, 0.1673, 0.5905], ["Si", 0.5068, 0.5014, 0.5927], ["Si", 0.6701, 0.8336, 0.5898], ["Si", 0.5018, 0.0102, 0.5911], ["Si", 0.6785, 0.3373, 0.5891], ["Si", 0.8422, 0.6685, 0.5888], ["Si", 0.8333, 0.1659, 0.5898], ["C", 0.1719, 0.6734, 0.5759], ["C", 0.3377, 0.0081, 0.5756], ["C", 0.1638, 0.1689, 0.5769], ["C", 0.3373, 0.5043, 0.5794], ["C", 0.5032, 0.8399, 0.5778], ["C", 0.503, 0.3339, 0.5783], ["C", 0.6698, 0.666, 0.5771], ["C", 0.8322, 0.0004, 0.5755], ["C", 0.6694, 0.1684, 0.5758], ["C", 0.8392, 0.5028, 0.575], ["C", 0.002, 0.836, 0.5746], ["C", 0.0021, 0.3365, 0.5774], ["Si", 0.1677, 0.6676, 0.5355], ["Si", 0.3346, 0.0019, 0.5353], ["Si", 0.1661, 0.1673, 0.5359], ["Si", 0.3341, 0.5008, 0.5368], ["Si", 0.5003, 0.8347, 0.5363], ["Si", 0.5004, 0.3335, 0.5364], ["Si", 0.6666, 0.666, 0.5359], ["Si", 0.8328, 1.0, 0.5353], ["Si", 0.6668, 0.1665, 0.5354], ["Si", 0.8344, 0.5003, 0.535], ["Si", 0.0, 0.8337, 0.5348], ["Si", 0.0005, 0.3337, 0.5361], ["C", 0.1667, 0.5, 0.522], ["C", 0.3333, 0.8333, 0.522], ["C", 0.1667, 1.0, 0.522], ["C", 0.3333, 0.3333, 0.522], ["C", 0.5, 0.6667, 0.522], ["C", 0.5, 0.1667, 0.522], ["C", 0.6667, 0.5, 0.522], ["C", 0.8333, 0.8333, 0.522], ["C", 0.6667, 1.0, 0.522], ["C", 0.8333, 0.3333, 0.522], ["C", 0.0, 0.6667, 0.522], ["C", 0.0, 0.1667, 0.522], ["Si", 0.1667, 0.5, 0.4813], ["Si", 0.3333, 0.8333, 0.4813], ["Si", 0.1667, 1.0, 0.4813], ["Si", 0.3333, 0.3333, 0.4813], ["Si", 0.5, 0.6667, 0.4813], ["Si", 0.5, 0.1667, 0.4813], ["Si", 0.6667, 0.5, 0.4813], ["Si", 0.8333, 0.8333, 0.4813], ["Si", 0.6667, 1.0, 0.4813], ["Si", 0.8333, 0.3333, 0.4813], ["Si", 0.0, 0.6667, 0.4813], ["Si", 0.0, 0.1667, 0.4813], ["C", 0.1667, 0.6667, 0.4677], ["C", 0.3333, 0.0, 0.4677], ["C", 0.1667, 0.1667, 0.4677], ["C", 0.3333, 0.5, 0.4677], ["C", 0.5, 0.8333, 0.4677], ["C", 0.5, 0.3333, 0.4677], ["C", 0.6667, 0.6667, 0.4677], ["C", 0.8333, 0.0, 0.4677], ["C", 0.6667, 0.1667, 0.4677], ["C", 0.8333, 0.5, 0.4677], ["C", 0.0, 0.8333, 0.4677], ["C", 0.0, 0.3333, 0.4677], ["Si", 0.1667, 0.6667, 0.4271], ["Si", 0.3333, 0.0, 0.4271], ["Si", 0.1667, 0.1667, 0.4271], ["Si", 0.3333, 0.5, 0.4271], ["Si", 0.5, 0.8333, 0.4271], ["Si", 0.5, 0.3333, 0.4271], ["Si", 0.6667, 0.6667, 0.4271], ["Si", 0.8333, 0.0, 0.4271], ["Si", 0.6667, 0.1667, 0.4271], ["Si", 0.8333, 0.5, 0.4271], ["Si", 0.0, 0.8333, 0.4271], ["Si", 0.0, 0.3333, 0.4271], ["C", 1.0, 0.5, 0.4137], ["C", 0.1667, 0.8333, 0.4137], ["C", 0.0, 0.0, 0.4137], ["C", 0.1667, 0.3333, 0.4137], ["C", 0.3333, 0.6667, 0.4137], ["C", 0.3333, 0.1667, 0.4137], ["C", 0.5, 0.5, 0.4137], ["C", 0.6667, 0.8333, 0.4137], ["C", 0.5, 1.0, 0.4137], ["C", 0.6667, 0.3333, 0.4137], ["C", 0.8333, 0.6667, 0.4137], ["C", 0.8333, 0.1667, 0.4137], ["Si", 1.0, 0.5, 0.3729], ["Si", 0.1667, 0.8333, 0.3729], ["Si", 0.0, 0.0, 0.3729], ["Si", 0.1667, 0.3333, 0.3729], ["Si", 0.3333, 0.6667, 0.3729], ["Si", 0.3333, 0.1667, 0.3729], ["Si", 0.5, 0.5, 0.3729], ["Si", 0.6667, 0.8333, 0.3729], ["Si", 0.5, 1.0, 0.3729], ["Si", 0.6667, 0.3333, 0.3729], ["Si", 0.8333, 0.6667, 0.3729], ["Si", 0.8333, 0.1667, 0.3729], ["C", 0.1667, 0.6667, 0.3594], ["C", 0.3333, 0.0, 0.3594], ["C", 0.1667, 0.1667, 0.3594], ["C", 0.3333, 0.5, 0.3594], ["C", 0.5, 0.8333, 0.3594], ["C", 0.5, 0.3333, 0.3594], ["C", 0.6667, 0.6667, 0.3594], ["C", 0.8333, 0.0, 0.3594], ["C", 0.6667, 0.1667, 0.3594], ["C", 0.8333, 0.5, 0.3594], ["C", 0.0, 0.8333, 0.3594], ["C", 0.0, 0.3333, 0.3594], ["H", 0.1667, 0.6667, 0.3363], ["H", 0.3333, 0.0, 0.3363], ["H", 0.1667, 0.1667, 0.3363], ["H", 0.3333, 0.5, 0.3363], ["H", 0.5, 0.8333, 0.3363], ["H", 0.5, 0.3333, 0.3363], ["H", 0.6667, 0.6667, 0.3363], ["H", 0.8333, 0.0, 0.3363], ["H", 0.6667, 0.1667, 0.3363], ["H", 0.8333, 0.5, 0.3363], ["H", 0.0, 0.8333, 0.3363], ["H", 0.0, 0.3333, 0.3363], ["Si", 0.9944, 0.4961, 0.9993], ["Si", 0.1658, 0.829, 0.0008], ["Si", 0.9995, 0.9951, 0.0001], ["Si", 0.1665, 0.3321, 0.9988], ["Si", 0.3324, 0.6672, 0.9998], ["Si", 0.3321, 0.1649, 0.9998], ["Si", 0.4953, 0.4968, 0.0006], ["Si", 0.6646, 0.8309, 0.9992], ["Si", 0.5006, 0.0017, 0.0003], ["Si", 0.6627, 0.3354, 0.0012], ["Si", 0.8297, 0.664, 0.9996], ["Si", 0.8321, 0.1658, 0.0001], ["C", 0.1641, 0.6618, 0.0135], ["C", 0.3325, 0.999, 0.0134], ["C", 0.165, 0.1653, 0.0129], ["C", 0.3304, 0.4992, 0.0131], ["C", 0.4998, 0.8334, 0.0132], ["C", 0.4952, 0.3318, 0.0144], ["C", 0.6633, 0.6647, 0.0132], ["C", 0.8318, 0.9975, 0.0128], ["C", 0.6664, 0.1679, 0.0137], ["C", 0.8319, 0.5001, 0.0138], ["C", 0.998, 0.8293, 0.0137], ["C", 1.0, 0.3319, 0.0128], ["Si", 0.166, 0.6654, 0.0541], ["Si", 0.3334, 0.0001, 0.0541], ["Si", 0.1664, 0.1667, 0.0539], ["Si", 0.3325, 0.4997, 0.054], ["Si", 0.5001, 0.8333, 0.054], ["Si", 0.499, 0.3331, 0.0545], ["Si", 0.6661, 0.6665, 0.054], ["Si", 0.8329, 0.9994, 0.0538], ["Si", 0.6667, 0.1669, 0.0542], ["Si", 0.8335, 0.5005, 0.0542], ["Si", 0.9994, 0.8324, 0.0541], ["Si", 0.0003, 0.3332, 0.0538], ["C", 0.1667, 0.5, 0.0676], ["C", 0.3333, 0.8333, 0.0676], ["C", 0.1667, 1.0, 0.0676], ["C", 0.3333, 0.3333, 0.0676], ["C", 0.5, 0.6667, 0.0676], ["C", 0.5, 0.1667, 0.0676], ["C", 0.6667, 0.5, 0.0676], ["C", 0.8333, 0.8333, 0.0676], ["C", 0.6667, 1.0, 0.0676], ["C", 0.8333, 0.3333, 0.0676], ["C", 0.0, 0.6667, 0.0676], ["C", 0.0, 0.1667, 0.0676], ["Si", 0.1667, 0.5, 0.1083], ["Si", 0.3333, 0.8333, 0.1083], ["Si", 0.1667, 1.0, 0.1083], ["Si", 0.3333, 0.3333, 0.1083], ["Si", 0.5, 0.6667, 0.1083], ["Si", 0.5, 0.1667, 0.1083], ["Si", 0.6667, 0.5, 0.1083], ["Si", 0.8333, 0.8333, 0.1083], ["Si", 0.6667, 1.0, 0.1083], ["Si", 0.8333, 0.3333, 0.1083], ["Si", 0.0, 0.6667, 0.1083], ["Si", 0.0, 0.1667, 0.1083], ["C", 0.1667, 0.6667, 0.1219], ["C", 0.3333, 0.0, 0.1219], ["C", 0.1667, 0.1667, 0.1219], ["C", 0.3333, 0.5, 0.1219], ["C", 0.5, 0.8333, 0.1219], ["C", 0.5, 0.3333, 0.1219], ["C", 0.6667, 0.6667, 0.1219], ["C", 0.8333, 0.0, 0.1219], ["C", 0.6667, 0.1667, 0.1219], ["C", 0.8333, 0.5, 0.1219], ["C", 0.0, 0.8333, 0.1219], ["C", 0.0, 0.3333, 0.1219], ["Si", 0.1667, 0.6667, 0.1625], ["Si", 0.3333, 0.0, 0.1625], ["Si", 0.1667, 0.1667, 0.1625], ["Si", 0.3333, 0.5, 0.1625], ["Si", 0.5, 0.8333, 0.1625], ["Si", 0.5, 0.3333, 0.1625], ["Si", 0.6667, 0.6667, 0.1625], ["Si", 0.8333, 0.0, 0.1625], ["Si", 0.6667, 0.1667, 0.1625], ["Si", 0.8333, 0.5, 0.1625], ["Si", 0.0, 0.8333, 0.1625], ["Si", 0.0, 0.3333, 0.1625], ["C", 1.0, 0.5, 0.1759], ["C", 0.1667, 0.8333, 0.1759], ["C", 0.0, 0.0, 0.1759], ["C", 0.1667, 0.3333, 0.1759], ["C", 0.3333, 0.6667, 0.1759], ["C", 0.3333, 0.1667, 0.1759], ["C", 0.5, 0.5, 0.1759], ["C", 0.6667, 0.8333, 0.1759], ["C", 0.5, 1.0, 0.1759], ["C", 0.6667, 0.3333, 0.1759], ["C", 0.8333, 0.6667, 0.1759], ["C", 0.8333, 0.1667, 0.1759], ["Si", 1.0, 0.5, 0.2167], ["Si", 0.1667, 0.8333, 0.2167], ["Si", 0.0, 0.0, 0.2167], ["Si", 0.1667, 0.3333, 0.2167], ["Si", 0.3333, 0.6667, 0.2167], ["Si", 0.3333, 0.1667, 0.2167], ["Si", 0.5, 0.5, 0.2167], ["Si", 0.6667, 0.8333, 0.2167], ["Si", 0.5, 1.0, 0.2167], ["Si", 0.6667, 0.3333, 0.2167], ["Si", 0.8333, 0.6667, 0.2167], ["Si", 0.8333, 0.1667, 0.2167], ["C", 0.1667, 0.6667, 0.2303], ["C", 0.3333, 0.0, 0.2303], ["C", 0.1667, 0.1667, 0.2303], ["C", 0.3333, 0.5, 0.2303], ["C", 0.5, 0.8333, 0.2303], ["C", 0.5, 0.3333, 0.2303], ["C", 0.6667, 0.6667, 0.2303], ["C", 0.8333, 0.0, 0.2303], ["C", 0.6667, 0.1667, 0.2303], ["C", 0.8333, 0.5, 0.2303], ["C", 0.0, 0.8333, 0.2303], ["C", 0.0, 0.3333, 0.2303], ["H", 0.1667, 0.6667, 0.2533], ["H", 0.3333, 0.0, 0.2533], ["H", 0.1667, 0.1667, 0.2533], ["H", 0.3333, 0.5, 0.2533], ["H", 0.5, 0.8333, 0.2533], ["H", 0.5, 0.3333, 0.2533], ["H", 0.6667, 0.6667, 0.2533], ["H", 0.8333, 0.0, 0.2533], ["H", 0.6667, 0.1667, 0.2533], ["H", 0.8333, 0.5, 0.2533], ["H", 0.0, 0.8333, 0.2533], ["H", 0.0, 0.3333, 0.2533], ["La", 0.4448, 0.7968, 0.8043], ["O", 0.8626, 0.6658, 0.6233], ["O", 0.4186, 0.1788, 0.7007], ["La", 0.7428, 0.2718, 0.7889], ["O", 0.2676, 0.4135, 0.9037], ["La", 0.6427, 0.9691, 0.6561], ["O", 0.8229, 0.7791, 0.9127], ["O", 0.1682, 0.8206, 0.9662], ["O", 0.3338, 0.2105, 0.8614], ["O", 0.3457, 0.3375, 0.7815], ["O", 0.3808, 0.5448, 0.8222], ["O", 0.5236, 0.7048, 0.9154], ["Zr", 0.542, 0.3434, 0.8657], ["O", 0.5334, 0.4281, 0.9111], ["La", 0.0906, 0.115, 0.6583], ["O", 0.5689, 0.7382, 0.678], ["O", 0.2211, 0.6228, 0.7795], ["O", 0.6468, 0.0135, 0.9142], ["O", 0.274, 0.8052, 0.7106], ["O", 0.8623, 0.23, 0.8336], ["O", 0.7393, 0.4519, 0.6807], ["La", 0.5138, 0.2672, 0.6527], ["O", 0.7042, 0.3401, 0.6241], ["O", 0.1814, 0.3398, 0.9626], ["O", 0.9334, 0.2241, 0.769], ["O", 0.8314, 0.1658, 0.9649], ["La", 0.1148, 0.2159, 0.8711], ["La", 0.0177, 0.887, 0.7267], ["La", 0.5767, 0.5293, 0.799], ["O", 0.1809, 0.8674, 0.6219], ["La", 0.1595, 0.5652, 0.727], ["O", 0.516, 0.4952, 0.6292], ["La", 0.1432, 0.5093, 0.9298], ["O", 0.0207, 0.5265, 0.6247], ["O", 0.6534, 0.0134, 0.7178], ["La", 0.3073, 0.1186, 0.8081], ["O", 0.6743, 0.2756, 0.8797], ["La", 0.3473, 0.5388, 0.6588], ["O", 0.0907, 0.159, 0.717], ["La", 0.7237, 0.2592, 0.9324], ["O", 0.8255, 0.1565, 0.625], ["O", 0.5049, 0.0323, 0.6267], ["La", 0.3294, 0.2905, 0.7316], ["O", 0.6286, 0.5565, 0.854], ["La", 0.8751, 0.0313, 0.9308], ["O", 0.1594, 0.1262, 0.9147], ["La", 0.848, 0.7926, 0.8596], ["La", 0.0844, 0.873, 0.9292], ["O", 0.6953, 0.8719, 0.8332], ["O", 0.8141, 0.6614, 0.9644], ["O", 0.5069, 0.0031, 0.9649], ["O", 0.6532, 0.3434, 0.9669], ["La", 0.9164, 0.4346, 0.8598], ["La", 0.6874, 0.0414, 0.8635], ["O", 0.9484, 0.3185, 0.9028], ["La", 0.1612, 0.3811, 0.7975], ["O", 0.9739, 0.9781, 0.6236], ["O", 0.9829, 0.4837, 0.9641], ["La", 0.145, 0.7425, 0.6585], ["La", 0.8583, 0.9817, 0.7947], ["O", 0.8462, 0.9499, 0.7436], ["O", 0.7631, 0.6714, 0.7169], ["O", 0.3328, 0.1727, 0.9645], ["O", 0.6595, 0.8239, 0.963], ["O", 0.1033, 0.1521, 0.8194], ["O", 0.242, 0.8649, 0.8266], ["O", 0.5938, 0.7354, 0.778], ["Zr", 0.8803, 0.1446, 0.7239], ["O", 0.1635, 0.3339, 0.6284], ["O", 0.9066, 0.4981, 0.8122], ["O", 0.0158, 0.8684, 0.6789], ["O", 0.8918, 0.0193, 0.8786], ["O", 0.2346, 0.0158, 0.7599], ["O", 0.0368, 0.7488, 0.8785], ["Zr", 0.4748, 0.8485, 0.9358], ["O", 0.1328, 0.5226, 0.6783], ["Zr", 0.3264, 0.3082, 0.935], ["O", 0.0003, 0.9838, 0.9652], ["La", 0.7601, 0.6959, 0.6603], ["O", 0.8854, 0.354, 0.7202], ["O", 0.175, 0.5746, 0.8662], ["La", 0.0545, 0.7136, 0.7915], ["O", 0.9071, 0.8011, 0.8091], ["O", 0.536, 0.0355, 0.7838], ["O", 0.5598, 0.3029, 0.8224], ["La", 0.4309, 0.6027, 0.8707], ["La", 0.6022, 0.7571, 0.7275], ["O", 0.6467, 0.3923, 0.7556], ["Zr", 0.6517, 0.6346, 0.9362], ["O", 0.3585, 0.5144, 0.719], ["La", 0.4358, 0.0157, 0.7327], ["O", 0.6744, 0.8258, 0.6251], ["O", 0.3362, 0.6932, 0.6275], ["O", 0.2985, 0.8141, 0.9109], ["O", 0.3101, 0.1684, 0.6262], ["O", 0.3384, 0.6764, 0.9642], ["La", 0.8989, 0.354, 0.6581], ["O", 0.8844, 0.1329, 0.6797], ["Zr", 0.2372, 0.7838, 0.867], ["Zr", 0.7872, 0.4901, 0.7232], ["O", 0.981, 0.6419, 0.7417], ["O", 0.4461, 0.8295, 0.8583], ["O", 0.4861, 0.4913, 0.9648]]}, "structure_after_r2scan": {"lattice_angstrom": [[9.228, 5.328, 0.0], [-9.228, 5.328, 0.0], [0.0, 0.0, 46.478]], "sites_fractional": [["Si", 0.0055, 0.5073, 0.5892], ["Si", 0.1704, 0.8418, 0.5874], ["Si", 0.9953, 0.9964, 0.5883], ["Si", 0.1651, 0.334, 0.5922], ["Si", 0.3357, 0.6758, 0.5913], ["Si", 0.3276, 0.1664, 0.59], ["Si", 0.5063, 0.5003, 0.5925], ["Si", 0.6702, 0.8328, 0.5894], ["Si", 0.5017, 0.0089, 0.5908], ["Si", 0.6781, 0.3368, 0.5887], ["Si", 0.8423, 0.6685, 0.5885], ["Si", 0.8325, 0.1652, 0.5893], ["C", 0.1712, 0.6725, 0.5758], ["C", 0.3374, 0.0069, 0.5755], ["C", 0.164, 0.1685, 0.5766], ["C", 0.3366, 0.5034, 0.5796], ["C", 0.5031, 0.8389, 0.5776], ["C", 0.5027, 0.3334, 0.5781], ["C", 0.6696, 0.6652, 0.5769], ["C", 0.8322, 1.0, 0.5752], ["C", 0.6688, 0.1679, 0.5755], ["C", 0.8385, 0.5026, 0.5749], ["C", 0.0022, 0.8358, 0.5744], ["C", 0.0016, 0.3357, 0.5773], ["Si", 0.1676, 0.6675, 0.5354], ["Si", 0.3346, 0.0017, 0.5353], ["Si", 0.1659, 0.167, 0.5358], ["Si", 0.334, 0.5006, 0.5368], ["Si", 0.5004, 0.8347, 0.5362], ["Si", 0.5004, 0.3332, 0.5363], ["Si", 0.6667, 0.6657, 0.5359], ["Si", 0.8328, 0.9999, 0.5352], ["Si", 0.6667, 0.1663, 0.5354], ["Si", 0.8343, 0.5002, 0.535], ["Si", 0.0001, 0.8336, 0.5347], ["Si", 0.0003, 0.3335, 0.536], ["C", 0.1667, 0.5, 0.522], ["C", 0.3333, 0.8333, 0.522], ["C", 0.1667, 1.0, 0.522], ["C", 0.3333, 0.3333, 0.522], ["C", 0.5, 0.6667, 0.522], ["C", 0.5, 0.1667, 0.522], ["C", 0.6667, 0.5, 0.522], ["C", 0.8333, 0.8333, 0.522], ["C", 0.6667, 1.0, 0.522], ["C", 0.8333, 0.3333, 0.522], ["C", 0.0, 0.6667, 0.522], ["C", 0.0, 0.1667, 0.522], ["Si", 0.1667, 0.5, 0.4813], ["Si", 0.3333, 0.8333, 0.4813], ["Si", 0.1667, 1.0, 0.4813], ["Si", 0.3333, 0.3333, 0.4813], ["Si", 0.5, 0.6667, 0.4813], ["Si", 0.5, 0.1667, 0.4813], ["Si", 0.6667, 0.5, 0.4813], ["Si", 0.8333, 0.8333, 0.4813], ["Si", 0.6667, 1.0, 0.4813], ["Si", 0.8333, 0.3333, 0.4813], ["Si", 0.0, 0.6667, 0.4813], ["Si", 0.0, 0.1667, 0.4813], ["C", 0.1667, 0.6667, 0.4677], ["C", 0.3333, 0.0, 0.4677], ["C", 0.1667, 0.1667, 0.4677], ["C", 0.3333, 0.5, 0.4677], ["C", 0.5, 0.8333, 0.4677], ["C", 0.5, 0.3333, 0.4677], ["C", 0.6667, 0.6667, 0.4677], ["C", 0.8333, 0.0, 0.4677], ["C", 0.6667, 0.1667, 0.4677], ["C", 0.8333, 0.5, 0.4677], ["C", 0.0, 0.8333, 0.4677], ["C", 0.0, 0.3333, 0.4677], ["Si", 0.1667, 0.6667, 0.4271], ["Si", 0.3333, 0.0, 0.4271], ["Si", 0.1667, 0.1667, 0.4271], ["Si", 0.3333, 0.5, 0.4271], ["Si", 0.5, 0.8333, 0.4271], ["Si", 0.5, 0.3333, 0.4271], ["Si", 0.6667, 0.6667, 0.4271], ["Si", 0.8333, 0.0, 0.4271], ["Si", 0.6667, 0.1667, 0.4271], ["Si", 0.8333, 0.5, 0.4271], ["Si", 0.0, 0.8333, 0.4271], ["Si", 0.0, 0.3333, 0.4271], ["C", 1.0, 0.5, 0.4137], ["C", 0.1667, 0.8333, 0.4137], ["C", 0.0, 0.0, 0.4137], ["C", 0.1667, 0.3333, 0.4137], ["C", 0.3333, 0.6667, 0.4137], ["C", 0.3333, 0.1667, 0.4137], ["C", 0.5, 0.5, 0.4137], ["C", 0.6667, 0.8333, 0.4137], ["C", 0.5, 1.0, 0.4137], ["C", 0.6667, 0.3333, 0.4137], ["C", 0.8333, 0.6667, 0.4137], ["C", 0.8333, 0.1667, 0.4137], ["Si", 1.0, 0.5, 0.3729], ["Si", 0.1667, 0.8333, 0.3729], ["Si", 0.0, 0.0, 0.3729], ["Si", 0.1667, 0.3333, 0.3729], ["Si", 0.3333, 0.6667, 0.3729], ["Si", 0.3333, 0.1667, 0.3729], ["Si", 0.5, 0.5, 0.3729], ["Si", 0.6667, 0.8333, 0.3729], ["Si", 0.5, 1.0, 0.3729], ["Si", 0.6667, 0.3333, 0.3729], ["Si", 0.8333, 0.6667, 0.3729], ["Si", 0.8333, 0.1667, 0.3729], ["C", 0.1667, 0.6667, 0.3594], ["C", 0.3333, 0.0, 0.3594], ["C", 0.1667, 0.1667, 0.3594], ["C", 0.3333, 0.5, 0.3594], ["C", 0.5, 0.8333, 0.3594], ["C", 0.5, 0.3333, 0.3594], ["C", 0.6667, 0.6667, 0.3594], ["C", 0.8333, 0.0, 0.3594], ["C", 0.6667, 0.1667, 0.3594], ["C", 0.8333, 0.5, 0.3594], ["C", 0.0, 0.8333, 0.3594], ["C", 0.0, 0.3333, 0.3594], ["H", 0.1667, 0.6667, 0.3363], ["H", 0.3333, 0.0, 0.3363], ["H", 0.1667, 0.1667, 0.3363], ["H", 0.3333, 0.5, 0.3363], ["H", 0.5, 0.8333, 0.3363], ["H", 0.5, 0.3333, 0.3363], ["H", 0.6667, 0.6667, 0.3363], ["H", 0.8333, 0.0, 0.3363], ["H", 0.6667, 0.1667, 0.3363], ["H", 0.8333, 0.5, 0.3363], ["H", 0.0, 0.8333, 0.3363], ["H", 0.0, 0.3333, 0.3363], ["Si", 0.9932, 0.4953, 0.9993], ["Si", 0.1652, 0.828, 0.0007], ["Si", 0.9989, 0.9943, 0.0001], ["Si", 0.1655, 0.3312, 0.999], ["Si", 0.3308, 0.6652, 0.0001], ["Si", 0.3312, 0.1636, 0.9998], ["Si", 0.4939, 0.4948, 0.0006], ["Si", 0.6634, 0.8293, 0.9992], ["Si", 0.4996, 0.0007, 0.0], ["Si", 0.6622, 0.3348, 0.0009], ["Si", 0.8295, 0.6634, 0.9995], ["Si", 0.8316, 0.1648, 0.9999], ["C", 0.1631, 0.661, 0.0135], ["C", 0.332, 0.998, 0.0132], ["C", 0.1643, 0.1643, 0.0128], ["C", 0.3299, 0.4981, 0.0132], ["C", 0.4988, 0.8324, 0.013], ["C", 0.4949, 0.3305, 0.0142], ["C", 0.6625, 0.6634, 0.0129], ["C", 0.831, 0.9964, 0.0126], ["C", 0.6658, 0.1671, 0.0133], ["C", 0.831, 0.4994, 0.0137], ["C", 0.9978, 0.8288, 0.0135], ["C", 0.999, 0.3309, 0.0127], ["Si", 0.1657, 0.6651, 0.054], ["Si", 0.3333, 0.9999, 0.054], ["Si", 0.1663, 0.1665, 0.0538], ["Si", 0.3324, 0.4995, 0.054], ["Si", 0.4999, 0.8331, 0.0539], ["Si", 0.4988, 0.3327, 0.0544], ["Si", 0.6659, 0.6661, 0.0539], ["Si", 0.8327, 0.9991, 0.0538], ["Si", 0.6665, 0.1668, 0.054], ["Si", 0.8333, 0.5003, 0.0541], ["Si", 0.9994, 0.8321, 0.0541], ["Si", 0.0002, 0.333, 0.0538], ["C", 0.1667, 0.5, 0.0676], ["C", 0.3333, 0.8333, 0.0676], ["C", 0.1667, 1.0, 0.0676], ["C", 0.3333, 0.3333, 0.0676], ["C", 0.5, 0.6667, 0.0676], ["C", 0.5, 0.1667, 0.0676], ["C", 0.6667, 0.5, 0.0676], ["C", 0.8333, 0.8333, 0.0676], ["C", 0.6667, 1.0, 0.0676], ["C", 0.8333, 0.3333, 0.0676], ["C", 0.0, 0.6667, 0.0676], ["C", 0.0, 0.1667, 0.0676], ["Si", 0.1667, 0.5, 0.1083], ["Si", 0.3333, 0.8333, 0.1083], ["Si", 0.1667, 1.0, 0.1083], ["Si", 0.3333, 0.3333, 0.1083], ["Si", 0.5, 0.6667, 0.1083], ["Si", 0.5, 0.1667, 0.1083], ["Si", 0.6667, 0.5, 0.1083], ["Si", 0.8333, 0.8333, 0.1083], ["Si", 0.6667, 1.0, 0.1083], ["Si", 0.8333, 0.3333, 0.1083], ["Si", 0.0, 0.6667, 0.1083], ["Si", 0.0, 0.1667, 0.1083], ["C", 0.1667, 0.6667, 0.1219], ["C", 0.3333, 0.0, 0.1219], ["C", 0.1667, 0.1667, 0.1219], ["C", 0.3333, 0.5, 0.1219], ["C", 0.5, 0.8333, 0.1219], ["C", 0.5, 0.3333, 0.1219], ["C", 0.6667, 0.6667, 0.1219], ["C", 0.8333, 0.0, 0.1219], ["C", 0.6667, 0.1667, 0.1219], ["C", 0.8333, 0.5, 0.1219], ["C", 0.0, 0.8333, 0.1219], ["C", 0.0, 0.3333, 0.1219], ["Si", 0.1667, 0.6667, 0.1625], ["Si", 0.3333, 0.0, 0.1625], ["Si", 0.1667, 0.1667, 0.1625], ["Si", 0.3333, 0.5, 0.1625], ["Si", 0.5, 0.8333, 0.1625], ["Si", 0.5, 0.3333, 0.1625], ["Si", 0.6667, 0.6667, 0.1625], ["Si", 0.8333, 0.0, 0.1625], ["Si", 0.6667, 0.1667, 0.1625], ["Si", 0.8333, 0.5, 0.1625], ["Si", 0.0, 0.8333, 0.1625], ["Si", 0.0, 0.3333, 0.1625], ["C", 1.0, 0.5, 0.1759], ["C", 0.1667, 0.8333, 0.1759], ["C", 0.0, 0.0, 0.1759], ["C", 0.1667, 0.3333, 0.1759], ["C", 0.3333, 0.6667, 0.1759], ["C", 0.3333, 0.1667, 0.1759], ["C", 0.5, 0.5, 0.1759], ["C", 0.6667, 0.8333, 0.1759], ["C", 0.5, 1.0, 0.1759], ["C", 0.6667, 0.3333, 0.1759], ["C", 0.8333, 0.6667, 0.1759], ["C", 0.8333, 0.1667, 0.1759], ["Si", 1.0, 0.5, 0.2167], ["Si", 0.1667, 0.8333, 0.2167], ["Si", 0.0, 0.0, 0.2167], ["Si", 0.1667, 0.3333, 0.2167], ["Si", 0.3333, 0.6667, 0.2167], ["Si", 0.3333, 0.1667, 0.2167], ["Si", 0.5, 0.5, 0.2167], ["Si", 0.6667, 0.8333, 0.2167], ["Si", 0.5, 1.0, 0.2167], ["Si", 0.6667, 0.3333, 0.2167], ["Si", 0.8333, 0.6667, 0.2167], ["Si", 0.8333, 0.1667, 0.2167], ["C", 0.1667, 0.6667, 0.2303], ["C", 0.3333, 0.0, 0.2303], ["C", 0.1667, 0.1667, 0.2303], ["C", 0.3333, 0.5, 0.2303], ["C", 0.5, 0.8333, 0.2303], ["C", 0.5, 0.3333, 0.2303], ["C", 0.6667, 0.6667, 0.2303], ["C", 0.8333, 0.0, 0.2303], ["C", 0.6667, 0.1667, 0.2303], ["C", 0.8333, 0.5, 0.2303], ["C", 0.0, 0.8333, 0.2303], ["C", 0.0, 0.3333, 0.2303], ["H", 0.1667, 0.6667, 0.2533], ["H", 0.3333, 0.0, 0.2533], ["H", 0.1667, 0.1667, 0.2533], ["H", 0.3333, 0.5, 0.2533], ["H", 0.5, 0.8333, 0.2533], ["H", 0.5, 0.3333, 0.2533], ["H", 0.6667, 0.6667, 0.2533], ["H", 0.8333, 0.0, 0.2533], ["H", 0.6667, 0.1667, 0.2533], ["H", 0.8333, 0.5, 0.2533], ["H", 0.0, 0.8333, 0.2533], ["H", 0.0, 0.3333, 0.2533], ["La", 0.4404, 0.7894, 0.8045], ["O", 0.8644, 0.667, 0.6231], ["O", 0.4102, 0.1736, 0.6998], ["La", 0.7348, 0.266, 0.7895], ["O", 0.2619, 0.4097, 0.9037], ["La", 0.6432, 0.9647, 0.6556], ["O", 0.818, 0.7702, 0.9119], ["O", 0.1683, 0.8183, 0.9659], ["O", 0.3258, 0.2048, 0.8607], ["O", 0.337, 0.3303, 0.7815], ["O", 0.3765, 0.5372, 0.8226], ["O", 0.5221, 0.7004, 0.9154], ["Zr", 0.5337, 0.3358, 0.8659], ["O", 0.5273, 0.4219, 0.9105], ["La", 0.0903, 0.1095, 0.6579], ["O", 0.5664, 0.7337, 0.6775], ["O", 0.2159, 0.6157, 0.779], ["O", 0.641, 0.0071, 0.914], ["O", 0.2809, 0.7986, 0.7108], ["O", 0.8557, 0.2258, 0.8332], ["O", 0.7389, 0.4472, 0.6805], ["La", 0.5114, 0.2566, 0.652], ["O", 0.7037, 0.3408, 0.6238], ["O", 0.1786, 0.3378, 0.9626], ["O", 0.9311, 0.2227, 0.7689], ["O", 0.8308, 0.1633, 0.9644], ["La", 0.1085, 0.2121, 0.8719], ["La", 0.011, 0.8819, 0.7268], ["La", 0.5685, 0.52, 0.7993], ["O", 0.1809, 0.8668, 0.6218], ["La", 0.1561, 0.5576, 0.7265], ["O", 0.5155, 0.4935, 0.6291], ["La", 0.1394, 0.507, 0.9306], ["O", 0.0191, 0.5236, 0.6243], ["O", 0.6495, 0.0103, 0.7165], ["La", 0.2964, 0.1116, 0.8085], ["O", 0.6648, 0.2663, 0.8796], ["La", 0.3434, 0.5362, 0.658], ["O", 0.0863, 0.1571, 0.7168], ["La", 0.7172, 0.251, 0.9329], ["O", 0.8234, 0.1546, 0.6245], ["O", 0.5058, 0.0299, 0.6266], ["La", 0.3234, 0.2832, 0.732], ["O", 0.6246, 0.5489, 0.8533], ["La", 0.868, 0.0226, 0.9311], ["O", 0.155, 0.1209, 0.9146], ["La", 0.8435, 0.7859, 0.8591], ["La", 0.0771, 0.8646, 0.9298], ["O", 0.689, 0.865, 0.8323], ["O", 0.8161, 0.6627, 0.9641], ["O", 0.5066, 0.0016, 0.9645], ["O", 0.6533, 0.3445, 0.9663], ["La", 0.9084, 0.43, 0.8601], ["La", 0.6834, 0.0355, 0.8637], ["O", 0.942, 0.3157, 0.9025], ["La", 0.1536, 0.3766, 0.7985], ["O", 0.9749, 0.9795, 0.6231], ["O", 0.9805, 0.4834, 0.964], ["La", 0.1375, 0.7367, 0.6575], ["La", 0.8546, 0.9813, 0.7948], ["O", 0.8404, 0.9459, 0.7434], ["O", 0.756, 0.6636, 0.7166], ["O", 0.3306, 0.1693, 0.9643], ["O", 0.6567, 0.8201, 0.9627], ["O", 0.0954, 0.1476, 0.8194], ["O", 0.2373, 0.8576, 0.8261], ["O", 0.5821, 0.7213, 0.7772], ["Zr", 0.8761, 0.1405, 0.7234], ["O", 0.1605, 0.3302, 0.6283], ["O", 0.8956, 0.4941, 0.8123], ["O", 0.0115, 0.8624, 0.6792], ["O", 0.8862, 0.0124, 0.8782], ["O", 0.2318, 0.0136, 0.7593], ["O", 0.028, 0.7336, 0.8778], ["Zr", 0.4706, 0.8421, 0.9364], ["O", 0.1279, 0.5197, 0.6778], ["Zr", 0.321, 0.3044, 0.9357], ["O", 0.9984, 0.9816, 0.9649], ["La", 0.7523, 0.6844, 0.6595], ["O", 0.8819, 0.3485, 0.7196], ["O", 0.1685, 0.5664, 0.8636], ["La", 0.0497, 0.7058, 0.7915], ["O", 0.9118, 0.8062, 0.8083], ["O", 0.5391, 0.027, 0.7829], ["O", 0.5506, 0.2926, 0.8223], ["La", 0.4267, 0.5971, 0.8714], ["La", 0.5964, 0.7504, 0.7269], ["O", 0.6425, 0.3837, 0.7554], ["Zr", 0.6494, 0.6292, 0.9367], ["O", 0.3538, 0.506, 0.717], ["La", 0.4333, 0.0113, 0.732], ["O", 0.6739, 0.8228, 0.6246], ["O", 0.3344, 0.6922, 0.6271], ["O", 0.2917, 0.7983, 0.9108], ["O", 0.3104, 0.168, 0.6257], ["O", 0.335, 0.6716, 0.9643], ["La", 0.8977, 0.3497, 0.6573], ["O", 0.8821, 0.1276, 0.6794], ["Zr", 0.2308, 0.7742, 0.8668], ["Zr", 0.7833, 0.4843, 0.7231], ["O", 0.978, 0.6376, 0.7412], ["O", 0.4412, 0.8238, 0.8577], ["O", 0.4828, 0.4872, 0.9647]]}, "definitions": "The barrier for holes is the channel's valence edge less the insulator's, and that for electrons is the insulator's conduction edge less the channel's. By our own rule, the glass's valence edge passes over one filled level for every 20 anions, which in oxides usually puts it 0.2 to 0.7 eV under the highest, and with nitrogen can put it further. Its conduction edge passes over up to as many empty levels that are spread over fewer than ten atoms.", "notes_on_the_results": {"caveats": ["Half or more of this design's stacks partly crystallised, so its mean barriers aren't those of a wholly amorphous insulator."]}, "run_times": ["r²SCAN and HSE06 on the channel's crystal (8 atoms): 8 s on 16 vCPUs (Intel Xeon).", "melt, quench and vibrations of the glass with PET-MAD, 6 runs (91 atoms): 1,679 to 1,784 s each on 4 vCPUs (AMD EPYC).", "r²SCAN relaxation of the glass in the DFT code, 6 runs (91 atoms): 136 to 759 s each on 16 vCPUs (AMD EPYC, Intel Xeon).", "levels of the glass in the DFT code, once with HSE06 and twice with dielectric-dependent PBE0, 6 runs (91 atoms): 269 to 463 s each on 16 vCPUs (AMD EPYC, Intel Xeon).", "melt and quench of the insulator on the channel with PET-MAD, 10 runs (271 atoms): 779 to 1,864 s each on 16 vCPUs (AMD EPYC, Intel Xeon).", "r²SCAN relaxation of the stack in the DFT code, 10 runs (367 atoms): 236 to 747 s each on 16 vCPUs (AMD EPYC, Intel Xeon)."]}